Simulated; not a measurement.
{"formula": "Bi2ZnB2O7", "space_group": "Pba2", "property": "relaxed structure and ground state", "method": {"name": "vdW-DF-cx", "program": "VASP 6.6.1", "in_general": "The crystal is relaxed with density functional theory in VASP, a plane-wave PAW code, using vdW-DF-cx, a nonlocal van der Waals functional, with spin. DFT starts from a learned potential's guess (PET-MAD or PET-OMat) where that lies near the starting structure, and from the starting structure too where the guess goes far. A few collinear magnetic orders are tried wherever a moment survives, and the relaxation keeps the starting symmetry unless such an order lowers it. All this is at 0 K, for perfectly ordered crystals, without zero-point energy, spin–orbit coupling or a Hubbard U. VASP gives the energies, forces and stresses, and our own optimiser moves the atoms and the cell, with the stress corrected for the finite cutoff.", "caveats": ["Spin–orbit coupling, which is left out, may narrow this gap. In our tests on 266 insulators with bismuth, pooled over methods from PBE and r²SCAN to hybrids and G₀W₀, it took 0.45 eV off the gap in the median, and up to 1.7."]}, "values": {"volume_Å3_per_atom": 12.11, "density_g_per_cm3": 7.05, "formation_energy_eV_per_atom": -1.872, "band_gap_eV": 2.46, "least_direct_gap_eV": 2.64, "magnetic_order": "none"}, "structure": {"cell": {"a": 10.813, "b": 10.948, "c": 4.908}, "sites": [["Bi", "4c", 0.0128, 0.1847, 0], ["Bi", "4c", 0.1779, 0.5282, -0.0032], ["Zn", "4c", 0.2409, 0.2565, 0.5105], ["B", "4c", 0.0138, 0.6282, 0.4531], ["B", "4c", 0.1166, 0.9784, 0.5016], ["O", "2a", 0, 0, 0.6277], ["O", "2b", 0, 0.5, 0.3589], ["O", "4c", 0.0192, 0.6399, 0.7508], ["O", "4c", 0.0884, 0.2979, 0.3281], ["O", "4c", 0.129, 0.6747, 0.3096], ["O", "4c", 0.1346, 0.0178, 0.242], ["O", "4c", 0.1982, 0.9131, 0.6546], ["O", "4c", 0.1995, 0.1712, 0.8415]], "relaxed_in": "vdW-DF-cx", "starting_structure": "a measured one from the Crystallography Open Database", "before_relaxation": {"space_group": "Pba2", "cell": {"a": 10.823, "b": 11.016, "c": 4.884}, "sites": [["Bi", "4c", 0.0155, 0.1881, 0], ["Bi", "4c", 0.1813, 0.5331, 0.002], ["Zn", "4c", 0.2403, 0.2593, 0.5101], ["B", "4c", 0.0143, 0.626, 0.4534], ["B", "4c", 0.1162, 0.9792, 0.4934], ["O", "2a", 0, 0, 0.6204], ["O", "2b", 0, 0.5, 0.3654], ["O", "4c", 0.0214, 0.6423, 0.7556], ["O", "4c", 0.0863, 0.3003, 0.3263], ["O", "4c", 0.1303, 0.672, 0.3135], ["O", "4c", 0.1362, 0.0229, 0.2442], ["O", "4c", 0.1957, 0.912, 0.6478], ["O", "4c", 0.1997, 0.1749, 0.8457]]}}, "measured": ["Measured at an unlisted temperature: a = 10.823 Å, b = 11.016 Å and c = 4.884 Å (Li et al., Crystal Growth & Design, 2009; COD 4509555). The relaxed volume is 0.2% smaller. In the measured cell, the relaxed fractional coordinates put every atom within 0.07 Å of its measured place."], "notes_on_the_results": {"notes": ["Relaxed Bi₂ZnB₂O₇: space group Pba2, 48 atoms in the primitive cell, 12.11 Å³ per atom, 7.05 g/cm³", "Neighbours: Bi1 has 8 O at 2.17 to 3.04 Å [2 more O at 3.62 to 3.69 Å]. Bi2 has 6 O at 2.19 to 2.64 Å [2 more O at 3.06 to 3.15 Å]. Zn has 4 O (2 at 1.93, 1 at 1.94 and 1 at 1.97 Å) [ZnO₄ tetrahedron, angles 101 to 120°]. B1 has 4 O at 1.47 to 1.52 Å. B2 has 3 O (2 at 1.36 and 1 at 1.42 Å). O1 and O2 have 2 B at 1.42 to 1.49 Å (129 to 144° apart) and 2 Bi at 2.64 to 2.73 Å. O3 has 1 B at 1.47 Å and 2 Bi at 2.30 and 2.43 Å. O4 has 1 B at 1.50 Å, 1 Zn at 1.93 Å (B–O–Zn 124°) and 1 Bi at 2.19 Å. O5 has 1 B at 1.52 Å, 1 Zn at 1.94 Å (B–O–Zn 121°) and 2 Bi at 2.28 and 2.65 Å. O6 has 1 B at 1.36 Å and 3 Bi (1 at 2.36, 1 at 2.55 and 1 at 2.98 Å). O7 has 1 B at 1.36 Å, 1 Zn at 1.97 Å (B–O–Zn 118°) and 2 Bi at 2.49 and 3.04 Å. O8 has 1 Zn at 1.93 Å and 2 Bi at 2.17 and 2.19 Å. The shortest Bi–B distance is 3.04 Å, Bi–Zn 3.53 Å and Bi–Bi 3.76 Å.", "Formation energy: −1.872 eV per atom, from rhombohedral Bi (space group R-3m), hcp Zn (space group P6_3/mmc), α-rhombohedral B (space group R-3m) and O₂ molecules.", "Magnetism: no moments survive from a start with parallel spins.", "Band gap (vdW-DF-cx): 2.46 eV, indirect, from a point near k = (0.22, 0, 0) to the zone-boundary point k = (0, 0, 0.5). The least direct gap is 2.64 eV, at the zone-boundary point k = (0, 0, 0.5). Spin–orbit coupling, which is left out, may narrow this gap. In our tests on 266 insulators with bismuth, pooled over methods from PBE and r²SCAN to hybrids and G₀W₀, it took 0.45 eV off the gap in the median, and up to 1.7. Here k is in the reciprocal axes of the conventional cell."]}, "run_times": {"this_calculation": ["The learned potential PET-MAD, first guess at the structure, which DFT may not use (48 atoms): 22 s on 4 vCPUs (AMD EPYC).", "VASP, vdW-DF-cx single point, 2 runs (48 atoms): 6.3 min (8 k-points, spin-polarised, light settings) and 8.3 min (32 k-points) on 32 vCPUs (AMD EPYC).", "The learned potential PET-OMat, finite-difference Hessian to precondition DFT's relaxation (48 atoms): 17 s on 4 vCPUs (AMD EPYC).", "VASP, vdW-DF-cx relaxation (48 atoms, 8 k-points, 4 steps): 9.6 min on 32 vCPUs (Intel Xeon).", "VASP, vdW-DF-cx single point with band energies (48 atoms, 24 k-points, bands at 73 k-points): 34 min on 32 vCPUs (AMD EPYC).", "Together these used 31 vCPU-hours."]}}